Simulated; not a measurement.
{"material": "amorphous SiO₂/largely crystalline HfO₂ with an oxide layer of 75% Ce and 25% Ac", "family": "dipole layers between amorphous silica and largely crystalline hafnia", "design": {"dopant": "Ac", "codopant": "Ce", "share": 75}, "added_cations_1e14_per_cm2": {"Ac": 1.81, "Ce": 5.44}, "method": "Learned potentials made this structure. NEP89 quenched the two films, and PET-MAD relaxed them, and then, with every mass set to 25 u, melted the middle of the stack at 5000 K, held it at 3200 K for 4.5 ps, cooled it to 1400 K in 9 ps and then to 100 K, and relaxed it. r²SCAN at 500 eV (PAW, Γ point, dipole correction) then relaxed it for up to 12 steps, towards 0.12 eV/Å. Atoms tagged 0 stayed where the potentials put them, and those tagged 2 moved as one body. The undoped stacks' and crystalline oxides' values were calculated beforehand in the DFT code, with the same PAW files. A threshold shift is the vacuum step of a blank, which is the same stack with a layer of HfO₂, less this stack's.", "check_against_measurements": "This method missed its check: for six elements, differences between mean shifts were 0.32 V off, where 0.25 was allowed and predicting no change gives 0.44. That supports a large change's direction, and not its size. The other quantities are unchecked. No measured shift was compared for Ac. No measured shift was compared for Ce.", "limits": "There is no silicon channel, gate metal or fixed charge, and the layer was put at the interface by hand. The potentials have no explicit long-range electrostatics. PET-MAD's energies favour large dipoles more than r²SCAN's do, so it probably exaggerates differences between layers. The slab's free faces can set its gap. The melt's height is fixed by an assumed volume for each oxide, which the added thickness mostly repeats.", "note": "This is one small glass. Its step scatters from glass to glass by 0.6 to 1.2 V, depending on the layer, so only the mean of many is a prediction. A state's shares are as the DFT code divides it among the atoms, and another division would give other shares.", "zero_of_the_shifts": "The blank only adds HfO₂ to HfO₂, which should shift nothing, yet its vacuum step lies 0.26 ± 0.05 V from that of the stack with no layer, for an unknown cause. So the zero of these shifts is unsure by about that much, and those from the blank were mostly more negative than the measured ones.", "threshold_shift_of_all_cells_V": {"mean": -0.595, "standard_error": 0.069, "cells": 121, "mean_from_the_stack_with_no_layer": -0.328}, "r2SCAN": {"vacuum_step_hafnia_less_silica_eV": -0.155, "slab_gap_eV": 0.429, "highest_filled_state_shares": {"O": 0.96, "Si": 0.0, "Hf": 0.04, "Ac": 0.0, "Ce": 0.0}, "lowest_empty_state_shares": {"O": 0.04, "Si": 0.0, "Hf": 0.0, "Ac": 0.0, "Ce": 0.96}, "threshold_shift_V": -0.811, "largest_force_left_eV_per_angstrom": 0.361, "dopants": {"Ac": {"effective_coordination_number": 5.57, "oxygen_bond_angstrom": 2.502, "share_of_its_oxygens_on_Si": 0.27, "share_of_its_oxygens_on_Hf": 0.64}, "Ce": {"effective_coordination_number": 4.82, "oxygen_bond_angstrom": 2.225, "share_of_its_oxygens_on_Si": 0.6, "share_of_its_oxygens_on_Hf": 0.4}}, "Si_O_Si_bridges": 40, "oxygens_on_one_Si": 17, "O_O_bonds": 0}, "HSE06_on_that_structure": {"vacuum_step_hafnia_less_silica_eV": -0.138, "slab_gap_eV": 1.755}, "structure_from_the_learned_potentials": {"cell_angstrom": [10.5, 10.5, 30.0], "elements": "O Si Si Si O O O Si O O O O O O O Si O O Si Si O O Si O O Si O O Si O Si O Si O Si O O O Si O O O O O Si Si O O O Si O O O O Si O O Si O O O O O Si O Si O Si Si Si O O O O Hf O O O Hf Hf O Hf O Hf Hf O O Hf O O O O Hf O O O O Hf Hf O O O Hf O O Hf O O O O Hf O Hf Hf O O Hf Hf Hf O O O O O O O O O Hf O O Hf Hf Hf Hf O O O O Hf O O O O Ac O O Ce O O Ce Ce O Ac Ce O O O O Ce O O O O Ce O O", "tags": "00010101100101010011101101110001011110000001000010010101011110101100010112121211111222221212111212222222112122211212121121221211112122121122211111111111111111111111111", "positions_angstrom": [[7.743, 0.365, 5.791], [9.655, 6.299, 8.41], [7.18, 1.645, 6.666], [8.313, 6.665, 11.179], [1.966, 5.513, 5.993], [2.91, 3.918, 10.0], [10.245, 7.582, 7.625], [2.894, 9.434, 10.448], [10.486, 0.53, 11.242], [6.762, 8.245, 5.596], [7.498, 1.3, 8.244], [9.396, 7.056, 12.39], [8.402, 5.485, 7.759], [2.105, 8.647, 11.57], [0.429, 5.288, 8.331], [9.98, 0.582, 12.816], [3.124, 0.401, 7.017], [3.268, 7.054, 7.755], [4.332, 6.44, 17.167], [1.862, 4.232, 11.352], [5.061, 4.319, 11.996], [9.973, 4.476, 6.039], [4.391, 5.697, 11.44], [5.063, 6.96, 12.297], [5.882, 6.712, 7.584], [10.373, 5.848, 12.962], [7.736, 5.244, 11.574], [7.219, 10.33, 10.368], [1.796, 0.036, 7.887], [5.55, 1.588, 6.466], [4.544, 6.226, 8.342], [4.493, 8.998, 10.563], [3.195, 3.532, 8.434], [7.083, 7.729, 10.871], [3.189, 1.441, 14.999], [9.99, 2.006, 13.571], [9.526, 4.967, 14.059], [1.057, 1.199, 8.782], [6.973, 10.341, 8.793], [4.412, 6.795, 5.457], [4.245, 4.676, 7.959], [9.366, 8.758, 5.605], [4.045, 2.17, 8.542], [2.805, 5.675, 11.688], [7.913, 9.271, 6.185], [8.308, 4.665, 6.362], [7.144, 5.593, 5.558], [2.264, 9.379, 8.933], [7.942, 7.754, 17.012], [2.872, 6.86, 6.177], [5.365, 10.351, 8.435], [4.756, 6.256, 9.935], [7.734, 9.245, 7.834], [6.117, 9.41, 12.531], [6.051, 6.814, 5.972], [2.577, 3.475, 12.712], [7.751, 3.126, 6.336], [7.041, 0.184, 11.952], [0.357, 10.011, 13.638], [3.427, 4.488, 19.41], [1.096, 6.423, 13.905], [1.903, 3.441, 7.422], [9.231, 6.761, 9.856], [0.908, 4.65, 6.899], [0.446, 4.998, 11.722], [5.647, 8.228, 11.448], [0.64, 10.018, 6.916], [0.274, 8.526, 6.425], [4.538, 0.976, 7.584], [1.118, 1.321, 10.411], [1.712, 7.989, 5.787], [1.027, 2.816, 10.892], [7.701, 2.567, 15.261], [2.119, 5.85, 22.722], [9.863, 5.605, 20.475], [10.092, 2.355, 22.515], [4.501, 2.401, 15.289], [2.12, 9.351, 22.725], [10.478, 2.356, 20.201], [4.734, 5.833, 20.419], [8.828, 4.801, 16.681], [7.051, 7.564, 18.956], [0.71, 8.377, 15.942], [3.586, 9.35, 24.122], [6.25, 0.607, 23.02], [7.365, 2.358, 22.723], [4.837, 5.856, 22.538], [6.25, 7.604, 23.021], [5.851, 10.313, 15.848], [4.88, 0.604, 24.495], [1.31, 4.523, 16.419], [7.696, 4.107, 24.539], [1.136, 9.925, 17.004], [6.199, 7.255, 20.77], [0.854, 4.197, 20.816], [7.362, 9.356, 22.725], [2.654, 0.606, 10.749], [3.585, 2.349, 24.122], [8.842, 2.355, 24.103], [10.135, 7.605, 24.47], [7.694, 0.608, 24.538], [10.091, 5.854, 22.515], [3.584, 5.85, 24.12], [4.837, 9.355, 22.539], [7.644, 1.816, 18.076], [1.663, 4.308, 18.43], [2.437, 7.599, 24.538], [6.115, 0.823, 20.851], [2.438, 4.1, 24.538], [4.881, 7.601, 24.495], [1.006, 0.6, 23.003], [3.885, 8.375, 14.222], [7.207, 0.332, 19.382], [1.006, 4.1, 23.0], [8.302, 5.949, 19.176], [2.437, 0.599, 24.543], [8.107, 3.932, 18.416], [8.842, 5.854, 24.103], [1.894, 7.607, 19.172], [0.916, 0.575, 20.904], [10.136, 4.102, 24.471], [2.807, 6.434, 17.726], [10.133, 0.604, 24.471], [4.881, 4.103, 24.496], [2.806, 9.26, 18.223], [4.838, 2.357, 22.539], [0.445, 7.619, 20.828], [5.003, 1.232, 18.111], [10.065, 9.576, 20.451], [7.249, 6.706, 14.572], [2.12, 2.348, 22.724], [6.211, 2.145, 16.546], [1.005, 7.601, 23.0], [8.841, 9.354, 24.103], [4.54, 9.909, 17.384], [7.364, 5.855, 22.723], [10.397, 0.883, 16.547], [8.854, 3.805, 20.379], [7.696, 7.604, 24.537], [6.25, 4.106, 23.021], [10.091, 9.354, 22.515], [1.933, 2.453, 15.125], [0.559, 5.975, 18.858], [2.915, 0.191, 16.051], [7.128, 4.386, 13.622], [4.335, 5.47, 15.858], [8.418, 0.088, 12.744], [9.334, 6.673, 16.003], [5.744, 4.13, 20.851], [1.802, 2.398, 19.118], [4.136, 2.145, 11.963], [6.021, 8.352, 14.822], [9.061, 0.852, 20.091], [4.128, 2.304, 20.198], [10.01, 2.686, 15.642], [0.377, 9.118, 18.688], [6.018, 9.32, 18.612], [3.227, 7.198, 20.461], [5.392, 6.285, 18.426], [2.613, 4.622, 14.796], [6.316, 3.863, 17.436], [3.377, 0.817, 13.506], [4.784, 7.929, 16.656], [10.109, 3.251, 18.283], [1.954, 8.627, 13.75], [6.242, 1.567, 12.155], [8.239, 8.98, 19.811]]}, "structure_after_r2SCAN": {"cell_angstrom": [10.5, 10.5, 30.0], "elements": "O Si Si Si O O O Si O O O O O O O Si O O Si Si O O Si O O Si O O Si O Si O Si O Si O O O Si O O O O O Si Si O O O Si O O O O Si O O Si O O O O O Si O Si O Si Si Si O O O O Hf O O O Hf Hf O Hf O Hf Hf O O Hf O O O O Hf O O O O Hf Hf O O O Hf O O Hf O O O O Hf O Hf Hf O O Hf Hf Hf O O O O O O O O O Hf O O Hf Hf Hf Hf O O O O Hf O O O O Ac O O Ce O O Ce Ce O Ac Ce O O O O Ce O O O O Ce O O", "tags": "00010101100101010011101101110001011110000001000010010101011110101100010112121211111222221212111212222222112122211212121121221211112122121122211111111111111111111111111", "positions_angstrom": [[7.743, 0.365, 5.791], [9.655, 6.299, 8.41], [7.18, 1.645, 6.666], [8.221, 6.712, 11.13], [1.966, 5.513, 5.993], [2.881, 3.85, 10.004], [10.245, 7.582, 7.625], [2.777, 9.445, 10.476], [10.325, 0.626, 11.232], [6.762, 8.245, 5.596], [7.498, 1.3, 8.244], [9.282, 7.124, 12.356], [8.402, 5.485, 7.759], [1.859, 8.686, 11.519], [0.429, 5.288, 8.331], [9.752, 0.731, 12.792], [3.124, 0.401, 7.017], [3.268, 7.054, 7.755], [3.542, 6.734, 16.976], [1.726, 4.293, 11.306], [4.907, 4.331, 11.926], [9.973, 4.476, 6.039], [4.25, 5.718, 11.382], [4.948, 6.905, 12.318], [5.882, 6.712, 7.584], [10.199, 5.901, 12.966], [7.645, 5.291, 11.521], [7.189, 10.305, 10.363], [1.796, 0.036, 7.887], [5.55, 1.588, 6.466], [4.544, 6.226, 8.342], [4.35, 8.975, 10.635], [3.195, 3.532, 8.434], [6.956, 7.747, 10.854], [2.521, 1.565, 14.783], [9.452, 2.168, 13.44], [9.343, 5.072, 14.077], [1.057, 1.199, 8.782], [6.973, 10.341, 8.793], [4.412, 6.795, 5.457], [4.245, 4.676, 7.959], [9.366, 8.758, 5.605], [4.045, 2.17, 8.542], [2.649, 5.749, 11.478], [7.913, 9.271, 6.185], [8.308, 4.665, 6.362], [7.144, 5.593, 5.558], [2.264, 9.379, 8.933], [6.963, 8.235, 16.828], [2.872, 6.86, 6.177], [5.365, 10.351, 8.435], [4.736, 6.285, 9.927], [7.734, 9.245, 7.834], [6.004, 9.379, 12.548], [6.051, 6.814, 5.972], [2.476, 3.595, 12.663], [7.751, 3.126, 6.336], [6.906, 0.135, 11.928], [0.264, 10.333, 13.686], [2.59, 4.722, 19.218], [0.999, 6.463, 13.822], [1.903, 3.441, 7.422], [9.175, 6.804, 9.828], [0.908, 4.65, 6.899], [0.309, 5.009, 11.76], [5.527, 8.196, 11.488], [0.64, 10.018, 6.916], [0.274, 8.526, 6.425], [4.538, 0.976, 7.584], [1.009, 1.349, 10.407], [1.712, 7.989, 5.787], [0.929, 2.864, 10.844], [7.021, 2.733, 15.089], [1.226, 6.082, 22.521], [9.012, 5.895, 20.252], [9.199, 2.587, 22.314], [3.672, 2.645, 15.289], [1.227, 9.582, 22.524], [9.564, 2.562, 20.048], [3.873, 6.047, 20.239], [8.041, 4.962, 16.39], [6.176, 7.821, 18.818], [-0.178, 8.42, 15.788], [2.692, 9.581, 23.921], [5.357, 0.838, 22.819], [6.472, 2.589, 22.522], [3.944, 6.087, 22.337], [5.357, 7.836, 22.82], [5.187, 10.618, 15.796], [3.987, 0.835, 24.294], [0.707, 4.432, 16.36], [6.803, 4.338, 24.338], [0.33, 10.059, 16.727], [5.37, 7.446, 20.592], [-0.041, 4.483, 20.562], [6.469, 9.588, 22.524], [2.532, 0.615, 10.768], [2.692, 2.581, 23.921], [7.949, 2.586, 23.902], [9.241, 7.837, 24.269], [6.801, 0.839, 24.337], [9.198, 6.086, 22.314], [2.691, 6.081, 23.919], [3.944, 9.587, 22.338], [6.862, 2.057, 17.886], [0.816, 4.472, 18.382], [1.544, 7.831, 24.337], [5.284, 1.048, 20.672], [1.544, 4.331, 24.337], [3.988, 7.833, 24.294], [0.112, 0.832, 22.802], [3.662, 8.664, 13.914], [6.322, 0.564, 19.185], [0.112, 4.331, 22.799], [7.563, 6.276, 18.761], [1.544, 0.831, 24.342], [7.285, 4.164, 18.185], [7.949, 6.085, 23.902], [1.059, 7.838, 18.94], [0.02, 0.792, 20.707], [9.243, 4.333, 24.27], [1.999, 6.726, 17.449], [9.24, 0.836, 24.27], [3.988, 4.335, 24.295], [1.955, 9.516, 18.012], [3.945, 2.588, 22.338], [-0.418, 7.844, 20.589], [4.27, 1.436, 17.971], [9.21, 9.803, 20.236], [7.062, 7.067, 14.55], [1.227, 2.58, 22.523], [5.506, 2.333, 16.365], [0.112, 7.832, 22.799], [7.948, 9.586, 23.902], [3.717, 10.153, 17.245], [6.471, 6.087, 22.522], [9.645, 1.054, 16.397], [7.956, 4.125, 20.147], [6.802, 7.836, 24.336], [5.357, 4.337, 22.82], [9.197, 9.586, 22.314], [1.214, 2.513, 14.773], [-0.295, 6.23, 18.569], [2.194, 0.29, 15.781], [6.82, 4.78, 13.642], [3.696, 5.742, 15.689], [8.272, 0.014, 12.735], [8.614, 6.946, 16.235], [4.886, 4.368, 20.657], [0.917, 2.59, 19.028], [3.994, 2.231, 11.868], [5.676, 8.669, 14.947], [8.18, 1.078, 19.89], [3.279, 2.492, 20.044], [9.35, 2.906, 15.513], [-0.495, 9.337, 18.421], [5.077, 9.512, 18.541], [2.357, 7.416, 20.238], [4.56, 6.532, 18.244], [2.1, 4.591, 14.81], [5.533, 4.101, 17.179], [3.103, 0.994, 13.379], [3.979, 8.219, 16.441], [9.25, 3.445, 18.092], [1.69, 8.684, 13.663], [6.007, 1.469, 12.06], [7.374, 9.226, 19.62]]}, "run_times": ["melt and quench of 2 cells with the learned potential PET-MAD, 64 runs (167 atoms): 2,176 to 5,663 s each on 4 vCPUs (AMD EPYC, Intel Xeon).", "r²SCAN relaxation, 126 runs (167 atoms): 623 to 8,731 s each on 16 vCPUs (AMD EPYC, Intel Xeon).", "HSE06 single point, 4 runs (167 atoms): 1,169 to 1,828 s each on 16 vCPUs (AMD EPYC, Intel Xeon).", "r²SCAN relaxation, with no result as it passed its time limit: 21,604 s on 16 vCPUs (Intel Xeon)."]}